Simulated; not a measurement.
{"formula": "Ca2Ge7O16", "space_group": "P-4b2", "property": "point defect", "of": {"defect": "O vacancy", "site": ["O", "8i", 0.001, 0.3833, 0.2519]}, "method": {"name": "r²SCAN supercell at one k-point, searched from several starting structures in PBEsol, corrected for its size, and set against HSE06's band edges, with the energies of the states that are stable or nearly so from a larger supercell of 200 atoms", "program": "VASP 6.6.1, with our DFT code for the band edges and the permittivity, and pydefect 0.10.1 for the correction", "known_error": "Seven anion vacancies' levels were 0.6 eV from measured ones on average; formation energies were 0.5 eV off for Schottky and Frenkel pairs, nearly all in halides, and a like calculation of neutral oxygen vacancies was 0.8 eV off; those tests had no larger supercell."}, "notes": ["An element's sites are numbered in the order in which the structure lists them. HSE06 often makes so wide a gap too narrow, by a few tenths of an eV or, in the widest, by over 2 eV, so levels may lie further from one edge or both than is given, and one just inside the true gap may be missed. The edges' error also passes into the formation energies of charged states, and of those with a shallow or localised carrier.", "The remaining notes are on the crystal's structure and ground state.", "The gap in r²SCAN is typically 20 to 30% too narrow, by our tests."], "caution": "Some of these results are doubtful; see the notes after them.", "structure": {"cell": {"a": 11.372, "c": 4.651}, "sites": [["Ca", "4g", 0.1648, 0.6648, 0], ["Ge", "2d", 0, 0.5, 0.5], ["Ge", "4g", 0.3664, 0.8664, 0], ["Ge", "8i", 0.0666, 0.1875, 0.4904], ["O", "8i", 0.001, 0.3833, 0.2519], ["O", "8i", 0.0279, 0.2806, 0.7759], ["O", "8i", 0.0678, 0.8598, 0.3387], ["O", "8i", 0.1698, 0.2343, 0.2311]], "relaxed_in": "r²SCAN", "starting_structure": "a measured one from the Crystallography Open Database"}, "values": {"host_band_gap_eV": 5.05, "stable_charges": [2, 0], "further_charges_may_be_stable": true, "transition_levels": [{"charges": "+2/0", "above_valence_band_eV": 2.79, "below_conduction_band_eV": 2.27}], "formation_energy_with_fermi_level_at_valence_band_top_eV": {"+2": -4.36, "+1": -1.23, "0": 1.22}, "formation_energy_with_fermi_level_in_mid_gap_eV": 0.69, "growth_for_these_energies": {"favours_the_defect": "most", "chemical_potentials_from_elements_at_0_K_eV": {"O": -2.73}, "in_equilibrium_with": ["elemental Ge", "solid GeO₂ from the Materials Project"]}, "opposite_growth": {"chemical_potentials_from_elements_at_0_K_eV": {"O": -1.1}, "in_equilibrium_with": ["O₂ gas at 1000 K and 1 bar"], "adds_to_formation_energy_eV": 1.63}, "capture_of_a_carrier": {"charge_before": 1, "captures": "electron", "zero_phonon_line_eV": 2.61, "relaxation_energy_eV": 1.38, "mean_phonon_energy_meV": 53, "huang_rhys_factor": 26.3, "classical_barrier_to_nonradiative_capture_eV": 0.27, "emission_peak_if_radiative_eV": 1.23, "emission_width_at_300_K_eV": 0.72}}, "ground_state": {"method": "r²SCAN", "program": "our DFT code", "energy_above_hull_meV_per_atom": 2, "magnetic_order": "none"}, "notes_on_the_results": {"notes": ["Charges from +2 to 0 were calculated, in a supercell of 100 atoms whose images lie 9.3 Å apart. There, at one mean-value k-point, away from Γ, VASP relaxed 28 defect structures with PBEsol, and then, with r²SCAN, the best at each charge that the defect held. A relaxation stops, often at its first step in the second functional, once it is predicted to gain under 4 meV more in the first or 8 meV in the second, and that gain is counted. One that runs out of steps may have up to 50 meV left. The size correction (after Kumagai and Oba) uses a static permittivity of 9.4 to 9.6 by axis. Each of three sites of O had its own search through the charges. The numbers here are for the site O1, on which the defect costs least in r²SCAN, to within 0.1 eV, in mid-gap. Of the four sites that O has, only three were calculated.", "Aligned by the mean electrostatic potential, HSE06's valence-band top lies 0.85 eV below r²SCAN's, and its conduction-band bottom 0.35 eV above r²SCAN's, whose gap is 3.86 eV with the supercell's settings. Unless it is said below, a deep level stays put while those edges move, so its depth changes by that edge's shift.", "With r²SCAN, VASP also relaxed the states that are stable or nearly so in a larger supercell, of 200 atoms whose images lie 14.7 Å apart, and corrected them likewise. That changed their energies by +0.06 eV at +2, +0.01 eV at +1 and +0.03 eV at 0. The results include those changes, while the structures, the relaxation that follows a capture and any other state's energy are the first cell's. Counting from the valence-band top, the first cell alone gave (+2/0) at 2.81 eV.", "The level (+2/0) takes more than one electron at once (negative U), and there the charge +1 lies 0.35 eV higher.", "At a charge of +2, its 2 nearest Ge (at first 1.76 to 1.92 Å away) move by 0.3 to 0.7 Å outwards. At a charge of 0, its 2 nearest Ge (at first 1.76 to 1.92 Å away) move by up to 0.1 Å outwards and 0.3 Å inwards.", "These energies put the crystal 2 meV per atom above its competing phases of other formulas, which is within the functional's error, so it is taken as level with them, which narrows the chemical potentials' range or fixes them.", "At a charge of +1 the defect can capture an electron from the conduction-band bottom, which frees 2.61 eV. The atoms then move, by 4.6 amu^½ Å in mass-weighted distance, and give 1.38 eV to phonons, so the emission peaks at 1.23 eV. Of that relaxation, 0.33 eV is the correction for the cell's size, mostly for the ions' polarisation beyond it. The motion and its forces are only those within the cell. By the forces that set off that motion, the phonons' mean energy is 53 meV, and so the Huang–Rhys factor is 26. That makes the band 0.63 eV wide at half its height in the cold, and 0.72 eV at 300 K. The two states' parabolas cross 0.27 eV up, which is the classical barrier to capture without light. Any error in HSE06's gap passes into these energies. This capture is at the level (+1/0), 2.44 eV above the valence-band top and 2.61 eV below the conduction-band bottom. That isn't among the levels above, since the state at a charge of +1 misses being stable by 0.35 eV where it comes nearest. In that state, with one unpaired electron and 60% of the atoms' spin on one Ge and one O, its 2 nearest Ge (at first 1.76 to 1.92 Å away) move by up to 0.3 Å outwards and 0.1 Å inwards. Stiff modes rule the phonons' mean energy, so the Huang–Rhys factor is a lower bound. In our tests in GaN, this method's emission peaks were 0.15 to 0.9 eV too low.", "No run was made at a negative charge, since the search stops where PBEsol shows no level of the defect's own for more electrons, so such a state isn't ruled out.", "The levels on the other sites are only for information, and are from r²SCAN's energies in the first supercell, counted from HSE06's valence-band top. On O3 it costs 0.27 eV more in mid-gap, and has (+2/0) at 2.58 eV; (0/−1) at 4.53 eV; (−1/−2) at 4.68 eV. On O2 it costs 0.53 eV more in mid-gap, and has (+2/0) at 2.52 eV. Another site is within 0.1 eV of the cheapest somewhere in the gap, and its acceptor level may differ from the reported site's by over 0.25 eV, so the real crystal may have both sites' levels.", "O₂ is taken as no richer than at 1000 K and 1 bar, and all else is at 0 K. With the Fermi level less than 2.18 eV above the valence-band top its energy is below zero, so it would form until it had pushed the Fermi level back."]}, "run_times": {"this_property": ["Our DFT code, r²SCAN single point (50 atoms, 16 k-points): 20 s on 4 vCPUs (AMD EPYC).", "Our DFT code, HSE06 single point with band energies (50 atoms, 8 k-points, bands at 3 k-points): 2.9 min on 16 vCPUs (AMD EPYC).", "Our DFT code, r²SCAN single point with band energies (50 atoms, 32 k-points, bands at 4 k-points): 15 s on 16 vCPUs (AMD EPYC).", "Our DFT code, r²SCAN DFPT Γ-point phonons, permittivity and Born charges with their ground state (50 atoms, 16 k-points, further k-points of its own for the field's response): 3.5 min on 16 vCPUs (AMD EPYC).", "pydefect, finite-size charge corrections, 29 runs: 2 to 4 s each on 4 vCPUs, summing to 94 s.", "Its runs, timed or not, include those on the perfect crystal, and any on an element, but not those behind its hull of competing phases."]}}